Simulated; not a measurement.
{"formula": "K3Be2PaO6", "space_group": "P-3m1", "property": "Bader charges", "method": {"name": "r²SCAN, with Bader's analysis of the density", "program": "our DFT code", "known_error": "In our tests on over 100 crystals, our DFT code's and VASP's mean charges of an element differed by 0.01 e in the median, and by about 0.3 e at most, in perchlorates, where our DFT code's match a calculation with all the electrons."}, "notes": ["A Bader charge is not an oxidation state: in a salt it's usually smaller, and in an alloy it also counts how the atoms share the space.", "Our own script averages the atoms' charges, and gives any maximum of the density on a bond between two like atoms of a non-metal or metalloid to those atoms.", "The values leave out spin–orbit coupling.", "The remaining notes are on the crystal's structure and ground state.", "Few compounds of Pa have been made, so a missing competing phase is likelier than usual.", "Where empty 5f levels set the gap, that in r²SCAN can be far narrower than a hybrid functional's, and we haven't tested it against measurement."], "structure": {"cell": {"a": 5.685, "c": 6.906}, "sites": [["K", "1a", 0, 0, 0], ["K", "2d", "1/3", "2/3", 0.2614], ["Be", "2d", "1/3", "2/3", 0.6965], ["Pa", "1b", 0, 0, 0.5], ["O", "6i", 0.1766, 0.8234, 0.692]], "relaxed_in": "r²SCAN", "starting_structure": "a calculated one from the Alexandria database"}, "values": {"mean_charges_e": {"K": 0.84, "Be": 1.74, "Pa": 2.96, "O": -1.49}, "mean_basin_volumes_Å3": {"K": 20.6, "Be": 1.7, "Pa": 15.5, "O": 18.2}}, "ground_state": {"method": "r²SCAN", "program": "our DFT code", "energy_above_hull_meV_per_atom": 54, "magnetic_order": "none"}, "run_times": {"this_property": ["Our DFT code, r²SCAN single point with Bader charges (12 atoms, 243 k-points): 10 s on 4 vCPUs (AMD EPYC)."]}}